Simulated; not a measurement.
{"material": "amorphous SiO₂/largely crystalline HfO₂ with an oxide layer of 50% Be and 50% Ti", "family": "dipole layers between amorphous silica and largely crystalline hafnia", "design": {"dopant": "Ti", "codopant": "Be", "share": 50}, "added_cations_1e14_per_cm2": {"Be": 3.63, "Ti": 3.63}, "method": "Learned potentials made this structure. NEP89 quenched the two films, and PET-MAD relaxed them, and then, with every mass set to 25 u, melted the middle of the stack at 5000 K, held it at 3200 K for 4.5 ps, cooled it to 1400 K in 9 ps and then to 100 K, and relaxed it. r²SCAN at 500 eV (PAW, Γ point, dipole correction) then relaxed it for up to 12 steps, towards 0.12 eV/Å. Atoms tagged 0 stayed where the potentials put them, and those tagged 2 moved as one body. The undoped stacks' and crystalline oxides' values were calculated beforehand in the DFT code, with the same PAW files. A threshold shift is the vacuum step of a blank, which is the same stack with a layer of HfO₂, less this stack's.", "check_against_measurements": "This method missed its check: for six elements, differences between mean shifts were 0.32 V off, where 0.25 was allowed and predicting no change gives 0.44. That supports a large change's direction, and not its size. The other quantities are unchecked. No measured shift was compared for Be. Measured with Ti alone, in other stacks: about +0.25 V for 1 nm of its oxide (Maeng et al., Applied Physics Letters 96, 082905, 2010).", "limits": "There is no silicon channel, gate metal or fixed charge, and the layer was put at the interface by hand. The potentials have no explicit long-range electrostatics. PET-MAD's energies favour large dipoles more than r²SCAN's do, so it probably exaggerates differences between layers. The slab's free faces can set its gap. The melt's height is fixed by an assumed volume for each oxide, which the added thickness mostly repeats.", "note": "This is one small glass. Its step scatters from glass to glass by 0.6 to 1.2 V, depending on the layer, so only the mean of many is a prediction. A state's shares are as the DFT code divides it among the atoms, and another division would give other shares.", "zero_of_the_shifts": "The blank only adds HfO₂ to HfO₂, which should shift nothing, yet its vacuum step lies 0.26 ± 0.05 V from that of the stack with no layer, for an unknown cause. So the zero of these shifts is unsure by about that much, and those from the blank were mostly more negative than the measured ones.", "threshold_shift_of_all_cells_V": {"mean": 0.081, "standard_error": 0.068, "cells": 128, "mean_from_the_stack_with_no_layer": 0.345}, "r2SCAN": {"vacuum_step_hafnia_less_silica_eV": -0.877, "slab_gap_eV": 2.651, "highest_filled_state_shares": {"Si": 0.0, "O": 0.95, "Hf": 0.05, "Be": 0.0, "Ti": 0.0}, "lowest_empty_state_shares": {"Si": 0.01, "O": 0.17, "Hf": 0.01, "Be": 0.0, "Ti": 0.81}, "threshold_shift_V": 0.026, "largest_force_left_eV_per_angstrom": 0.098, "dopants": {"Be": {"effective_coordination_number": 3.41, "oxygen_bond_angstrom": 1.576, "share_of_its_oxygens_on_Si": 0.77, "share_of_its_oxygens_on_Hf": 0.46}, "Ti": {"effective_coordination_number": 3.86, "oxygen_bond_angstrom": 1.848, "share_of_its_oxygens_on_Si": 0.38, "share_of_its_oxygens_on_Hf": 0.62}}, "Si_O_Si_bridges": 40, "oxygens_on_one_Si": 16, "O_O_bonds": 0}, "structure_from_the_learned_potentials": {"cell_angstrom": [10.5, 10.5, 28.0], "elements": "Si O Si O O O O O O Si O O O O Si Si O Si O Si O O O O Si O Si Si O O Si O O Si Si Si O O O Si O Si O O O Si Si Si Si O O O O O O O O O O O Si Si O O Si O O Si O O O O O O O Hf Hf O O Hf O O O Hf O O Hf O Hf O O Hf O Hf O O Hf Hf O O Hf O O Hf O O O O Hf Hf Hf O O O O O Hf O Hf O O O O O O O O Hf Hf O O O Hf Hf Hf O O O O O O Hf Hf O O O O O O O Be Ti Be O Ti Ti O Be Be O O O O Ti", "tags": "00010100001101010001111001111001111101100101001000011001000111011110001111212111112121212121211111221211212122221112212222211211122122121222122211111111111111111111", "positions_angstrom": [[9.522, 5.212, 6.378], [1.116, 10.161, 7.589], [8.882, 2.516, 6.372], [3.307, 7.634, 13.671], [2.77, 6.05, 5.546], [7.655, 9.385, 15.761], [8.828, 3.955, 5.595], [6.67, 3.954, 8.945], [2.35, 8.626, 5.664], [1.227, 9.735, 5.999], [7.652, 6.599, 11.183], [9.361, 5.093, 12.474], [7.623, 1.512, 6.105], [2.305, 9.11, 11.699], [9.323, 7.994, 6.318], [3.394, 4.424, 9.131], [2.025, 3.406, 5.284], [4.542, 7.228, 8.829], [2.175, 1.933, 7.334], [2.687, 9.064, 10.111], [8.184, 0.741, 10.811], [1.079, 1.82, 9.72], [3.732, 4.426, 13.308], [5.944, 7.46, 8.01], [6.15, 8.318, 6.63], [1.359, 1.791, 14.428], [9.014, 5.752, 11.056], [10.422, 7.985, 9.356], [2.752, 0.021, 9.394], [8.635, 5.38, 7.746], [1.447, 2.0, 5.877], [7.08, 8.962, 10.085], [2.839, 2.077, 11.993], [7.082, 8.096, 11.485], [9.713, 3.543, 12.884], [1.696, 2.75, 10.966], [1.71, 0.561, 5.156], [4.238, 3.062, 9.336], [8.15, 8.965, 12.406], [3.375, 7.465, 6.114], [9.518, 6.581, 5.536], [6.371, 9.85, 14.918], [7.717, 8.217, 6.21], [4.313, 5.737, 9.45], [3.365, 7.484, 7.74], [2.111, 4.739, 6.26], [2.252, 8.84, 13.288], [8.258, 4.146, 8.721], [6.875, 0.624, 7.271], [3.033, 4.495, 7.555], [9.944, 7.774, 7.824], [6.133, 2.453, 10.998], [2.21, 4.142, 10.219], [5.924, 9.937, 6.723], [8.842, 2.826, 7.97], [9.699, 9.346, 9.881], [4.935, 7.755, 5.659], [0.576, 4.932, 6.758], [10.242, 9.147, 5.63], [1.505, 8.158, 9.479], [8.241, 10.026, 9.696], [5.776, 2.681, 9.398], [5.98, 1.523, 8.263], [10.074, 6.714, 10.306], [4.182, 1.284, 15.852], [8.869, 4.373, 10.173], [8.742, 7.0, 14.618], [1.67, 0.915, 8.487], [10.326, 1.927, 6.0], [8.086, 10.448, 8.116], [0.457, 3.101, 11.92], [4.132, 8.342, 9.933], [4.491, 8.826, 18.416], [10.353, 1.029, 16.922], [1.496, 4.665, 22.839], [0.759, 0.079, 15.235], [8.502, 6.11, 21.309], [1.845, 8.711, 18.539], [8.651, 6.303, 19.255], [10.411, 7.753, 18.635], [6.742, 10.159, 18.134], [9.788, 3.895, 17.711], [6.744, 2.274, 20.833], [8.213, 5.107, 17.755], [1.49, 2.221, 22.776], [7.001, 6.987, 17.282], [3.245, 3.517, 22.415], [1.422, 6.204, 19.125], [6.746, 3.524, 22.42], [1.62, 3.384, 18.489], [4.999, 9.915, 22.836], [1.21, 4.891, 17.381], [10.243, 7.517, 20.818], [0.054, 2.182, 18.637], [1.459, 0.802, 19.226], [9.625, 0.252, 14.123], [8.652, 10.294, 17.251], [3.129, 10.415, 18.568], [6.749, 10.244, 21.022], [8.502, 9.922, 22.834], [6.584, 1.698, 18.571], [3.249, 4.988, 21.024], [1.163, 6.314, 14.805], [6.52, 8.201, 18.808], [10.246, 10.243, 21.012], [10.092, 3.61, 14.423], [3.244, 2.267, 20.828], [7.516, 4.816, 15.817], [5.0, 0.858, 21.314], [10.249, 8.771, 22.402], [1.497, 0.855, 21.301], [10.238, 2.271, 20.822], [6.863, 3.67, 18.054], [5.002, 2.441, 16.667], [10.159, 6.429, 17.077], [8.498, 2.229, 22.785], [5.0, 6.106, 21.312], [8.58, 1.24, 19.052], [3.251, 8.769, 22.406], [6.76, 7.522, 20.827], [3.253, 7.515, 20.823], [3.251, 10.24, 21.015], [4.993, 4.667, 22.844], [5.172, 0.028, 15.728], [5.114, 6.499, 19.22], [1.499, 7.474, 22.771], [2.92, 6.145, 16.951], [3.104, 5.689, 14.886], [6.862, 6.768, 15.332], [8.509, 7.478, 22.784], [6.748, 4.995, 21.03], [8.727, 8.84, 18.691], [8.497, 0.862, 21.307], [1.498, 6.101, 21.305], [3.306, 7.161, 18.662], [4.992, 2.224, 22.789], [4.789, 0.991, 19.194], [5.004, 7.475, 22.782], [8.498, 4.672, 22.84], [10.248, 4.988, 21.02], [10.326, 8.978, 16.518], [6.754, 8.772, 22.412], [10.245, 3.518, 22.411], [1.5, 9.915, 22.826], [6.778, 0.335, 13.688], [5.082, 5.974, 15.029], [7.537, 1.661, 16.546], [2.902, 0.676, 16.686], [5.787, 8.388, 14.508], [6.065, 3.136, 14.15], [4.862, 7.863, 13.356], [8.396, 0.223, 12.866], [0.974, 3.202, 14.857], [3.875, 1.858, 14.336], [10.339, 7.404, 15.256], [6.652, 3.127, 15.934], [5.634, 7.88, 12.087], [2.551, 1.358, 13.498], [7.62, 2.128, 11.327], [0.801, 8.699, 14.06], [8.5, 2.445, 12.55], [1.998, 4.057, 15.681], [2.584, 10.28, 13.963], [4.645, 2.994, 13.034]]}, "structure_after_r2SCAN": {"cell_angstrom": [10.5, 10.5, 28.0], "elements": "Si O Si O O O O O O Si O O O O Si Si O Si O Si O O O O Si O Si Si O O Si O O Si Si Si O O O Si O Si O O O Si Si Si Si O O O O O O O O O O O Si Si O O Si O O Si O O O O O O O Hf Hf O O Hf O O O Hf O O Hf O Hf O O Hf O Hf O O Hf Hf O O Hf O O Hf O O O O Hf Hf Hf O O O O O Hf O Hf O O O O O O O O Hf Hf O O O Hf Hf Hf O O O O O O Hf Hf O O O O O O O Be Ti Be O Ti Ti O Be Be O O O O Ti", "tags": "00010100001101010001111001111001111101100101001000011001000111011110001111212111112121212121211111221211212122221112212222211211122122121222122211111111111111111111", "positions_angstrom": [[9.522, 5.212, 6.378], [1.116, 10.161, 7.589], [8.882, 2.516, 6.372], [3.386, 7.708, 13.454], [2.77, 6.05, 5.546], [7.802, 9.547, 15.462], [8.828, 3.955, 5.595], [6.67, 3.954, 8.945], [2.35, 8.626, 5.664], [1.227, 9.735, 5.999], [7.813, 6.668, 11.02], [9.438, 5.134, 12.422], [7.623, 1.512, 6.105], [2.361, 9.304, 11.568], [9.323, 7.994, 6.318], [3.387, 4.44, 9.12], [2.025, 3.406, 5.284], [4.542, 7.228, 8.829], [2.175, 1.933, 7.334], [2.759, 9.139, 10.016], [8.239, 0.793, 10.746], [1.045, 1.776, 9.712], [3.845, 4.538, 12.955], [5.944, 7.46, 8.01], [6.15, 8.318, 6.63], [1.539, 1.912, 14.174], [9.137, 5.772, 10.986], [10.483, 8.001, 9.333], [2.86, 0.078, 9.279], [8.635, 5.38, 7.746], [1.447, 2.0, 5.877], [7.076, 9.013, 10.066], [2.915, 2.108, 11.806], [7.178, 8.108, 11.434], [9.764, 3.578, 12.822], [1.707, 2.758, 10.893], [1.71, 0.561, 5.156], [4.242, 3.091, 9.34], [8.24, 9.017, 12.33], [3.375, 7.465, 6.114], [9.518, 6.581, 5.536], [6.452, 10.063, 14.738], [7.717, 8.217, 6.21], [4.303, 5.747, 9.459], [3.365, 7.484, 7.74], [2.111, 4.739, 6.26], [2.435, 8.981, 13.128], [8.258, 4.146, 8.721], [6.875, 0.624, 7.271], [3.033, 4.495, 7.555], [9.944, 7.774, 7.824], [6.141, 2.463, 10.978], [2.154, 4.155, 10.128], [5.924, 9.937, 6.723], [8.842, 2.826, 7.97], [9.717, 9.332, 9.877], [4.935, 7.755, 5.659], [0.576, 4.932, 6.758], [10.242, 9.147, 5.63], [1.559, 8.238, 9.416], [8.269, 10.035, 9.683], [5.771, 2.686, 9.377], [5.98, 1.523, 8.263], [10.254, 6.689, 10.264], [4.366, 1.576, 15.62], [8.925, 4.384, 10.14], [8.93, 7.215, 14.308], [1.67, 0.915, 8.487], [10.326, 1.927, 6.0], [8.086, 10.448, 8.116], [0.496, 3.125, 11.863], [4.184, 8.367, 9.916], [4.731, 9.04, 18.057], [10.577, 1.199, 16.64], [1.735, 4.908, 22.468], [0.998, 0.228, 15.034], [8.74, 6.353, 20.938], [2.09, 8.929, 18.15], [8.862, 6.514, 18.884], [10.634, 7.994, 18.26], [6.975, 10.392, 17.814], [10.026, 4.105, 17.377], [6.983, 2.517, 20.462], [8.46, 5.35, 17.354], [1.729, 2.464, 22.405], [7.211, 7.203, 16.916], [3.484, 3.76, 22.044], [1.662, 6.439, 18.748], [6.985, 3.767, 22.048], [1.853, 3.6, 18.182], [5.238, 10.158, 22.464], [1.43, 5.081, 17.069], [10.482, 7.76, 20.447], [0.276, 2.398, 18.302], [1.688, 1.019, 18.876], [9.78, 0.375, 14.001], [8.846, 10.501, 16.911], [3.372, 10.63, 18.256], [6.988, 10.487, 20.651], [8.741, 10.165, 22.462], [6.82, 1.936, 18.228], [3.488, 5.231, 20.652], [1.294, 6.403, 14.479], [6.757, 8.422, 18.452], [10.485, 10.486, 20.641], [10.171, 3.628, 14.355], [3.483, 2.51, 20.456], [7.653, 5.074, 15.444], [5.238, 1.102, 20.942], [10.488, 9.014, 22.03], [1.736, 1.098, 20.93], [10.477, 2.514, 20.45], [7.154, 3.89, 17.683], [5.197, 2.777, 16.356], [10.363, 6.61, 16.745], [8.736, 2.472, 22.414], [5.238, 6.349, 20.941], [8.813, 1.465, 18.702], [3.49, 9.012, 22.034], [6.998, 7.765, 20.456], [3.492, 7.758, 20.452], [3.49, 10.483, 20.644], [5.232, 4.91, 22.472], [5.376, 0.332, 15.626], [5.345, 6.716, 18.85], [1.738, 7.717, 22.4], [3.178, 6.314, 16.567], [3.243, 5.807, 14.526], [7.058, 7.044, 14.967], [8.748, 7.721, 22.413], [6.987, 5.238, 20.659], [8.925, 9.047, 18.364], [8.736, 1.106, 20.936], [1.737, 6.344, 20.934], [3.55, 7.374, 18.274], [5.231, 2.467, 22.418], [5.027, 1.227, 18.829], [5.243, 7.718, 22.411], [8.737, 4.915, 22.469], [10.487, 5.232, 20.648], [10.516, 9.128, 16.281], [6.993, 9.015, 22.04], [10.484, 3.761, 22.04], [1.739, 10.158, 22.455], [6.862, 0.501, 13.471], [5.25, 6.289, 14.432], [7.738, 1.865, 16.191], [3.073, 0.975, 16.425], [5.78, 8.641, 14.417], [6.208, 3.367, 13.845], [5.004, 7.664, 13.406], [8.528, 0.278, 12.77], [1.12, 3.296, 14.638], [4.065, 2.021, 14.075], [10.528, 7.543, 14.971], [6.87, 3.357, 15.601], [5.81, 7.752, 12.112], [2.753, 1.456, 13.294], [7.639, 2.141, 11.312], [0.977, 8.87, 13.869], [8.552, 2.501, 12.481], [2.177, 4.186, 15.368], [2.84, 10.385, 13.828], [4.817, 3.126, 12.737]]}, "run_times": ["melt and quench of 2 cells with the learned potential PET-MAD, 64 runs (164 atoms): 2,217 to 6,527 s each on 4 vCPUs (AMD EPYC, Intel Xeon).", "r²SCAN relaxation, 128 runs (164 atoms): 104 to 839 s each on 16 vCPUs (AMD EPYC, Intel Xeon).", "HSE06 single point, 4 runs (164 atoms): 380 to 562 s each on 16 vCPUs (AMD EPYC)."]}